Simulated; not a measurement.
{"property": "core-level binding energies and their shifts (XPS)", "surface": "bare MgO(100)", "species": "ZrCp(NMe2)3 ((cyclopentadienyl)tris(dimethylamido)zirconium), adsorbed whole. Its Zr is bonded to 1 O of the surface; 3 of its N are each bonded to 1 Mg of the surface. Within the slab 1 Mg–O bond opened.", "structure_from": "r²SCAN+rVV10 in our DFT code relaxed it, after a search with a learned potential. It's the lowest structure found in which the adsorbate stays whole, and its reactions, which may lead lower, weren't searched for. In that functional it lies at -1.24 eV from the clean slab and the free adsorbate.", "series": ["Core levels after adsorption of compounds of Zr on bare MgO(100), changing the ligands", "Core levels after adsorption of ZrCp(NMe2)3 on bare oxides, changing the oxide"], "slab": "The slab was cut from the bulk crystal, with 3 planes, of which the lowest is held. Its back is bare and relaxed. Here its cell has 48 Mg, 48 O, Zr, 11 C, 23 H and 3 N in all, on 1.41 nm², which makes 0.71 of the added species per nm².", "definition": "A binding energy is the energy that takes one electron out of that atom's core shell, with the other electrons relaxed and the nuclei held, as in the main line of an X-ray photoelectron spectrum (XPS). It counts from the clean face's vacuum level, with the substrate's own lines held where they are on the clean face, as spectra are aligned in practice. A measured spectrum counts from the sample's Fermi level, and so lies several eV lower, so it's the distances between the lines here, the substrate's included, that compare with one. A shift is this line less the other, so that a positive one is a higher binding energy. Its initial-state part is the change in the depth of the shell's Kohn–Sham level without a hole, and its final-state part is the rest, which is negative where the hole is better screened. Satellites, multiplets and vibrations are left out.", "method": "Plane-wave PAW DFT in VASP 6.6.1, in r²SCAN, HSE06 and PBEsol, all on that one structure, with a cutoff of 450 eV, real-space projectors, Gaussian smearing of 0.05 eV, the Γ point, and the Coulomb kernel cut off across the vacuum. The PAW files are Mg_GW, O, Zr_sv, C, H and N_GW. Each energy is the difference of two self-consistent total energies, with and without the hole (ΔSCF). The hole is spherical and has no spin, and the rest of the core is frozen. The runs have no spin. The electron leaves the slab. Our own classical correction turns the thin slab, with a hole in every cell, into a thick solid with one hole. It treats the hole as a charge in a layered dielectric (after Komsa and Pasquarello, Phys. Rev. Lett. 110, 095505, 2013), whose permittivity is the slab's own answer to a field in r²SCAN. With a hole the bands' fillings are held, with few or no empty bands, so VASP's warnings of too few bands and of their order are expected. The energy is minimised until a step gains under 3 meV, or for at most 16 steps (twice, if those still gain over 30), in PBEsol from the ground state's orbitals, and then in each other functional from the last one's. That aims at the state which grows out of the ground state, though where the hole pulls an empty level down, electrons can drift into it. Charges are Bader's, from critic2, and count the hole's own. They're only a rough guide to a shift, since a hole makes its atom's basin swell, and the border between two atoms of one element moves easily. So a species' gain of Bader electrons overstates what the hole draws from the slab, most of all where its atom is bonded to the surface. A bond here is a distance within about 0.4 Å of the sum of two covalent radii.", "scale": "The calculation gives only differences, so each functional is made to match one measured line of each element, which no shift depends on: Zr 3d5/2 at 178.8 eV from the Fermi level in zirconium (as given by the X-Ray Data Booklet), with HSE06 made to match r²SCAN on ZrCl4 gas instead; N 1s at 405.52 eV in NH3 gas (as given by Jana and Herbert, 2023); C 1s at 290.84 eV in CH4 gas (as given by Wang and Chong, 2025); Mg 2p3/2 at 49.5 eV from the Fermi level in magnesium (as given by the X-Ray Data Booklet), with HSE06 made to match r²SCAN on MgCp2 gas instead; O 1s at 539.9 eV in H2O gas (as given by Ozaki et al., 2016). ", "known_errors": "Our lab check was on OH, water and small molecules on oxides, half of them on TiO₂. r²SCAN missed 14 measured shifts between two lines of one element in one sample by 0.30 eV on average, or 11% of their mean size (HSE06 by 0.31 eV and PBEsol by 0.29 eV), and by 1.1 at most, and had the right sign in 14 of the 14 of 0.2 eV or more. It missed 4 distances between lines of unlike elements by 0.34 eV on average, or 0.16% (HSE06 by 0.26 eV and PBEsol by 0.53 eV), and by 0.5 at most. That met our own marks. It had no case like this one, with such a species on this sort of substrate, so these values' errors may be larger. A transition metal's own line in a compound is less sure: r²SCAN missed 6 measured shifts of Ti, Cr, Fe and Co between gases by 0.45 eV on average, or 18% (HSE06 by 0.30 eV). The scale of Zr and Mg is set in a metallic crystal, and carries over to other materials less well. On such scales r²SCAN's binding energies of gases were off from measurements by -0.1 to +0.1 eV for Sn, -1.2 to -0.3 eV for Ti, -1.1 to -0.3 eV for Cr, +0.3 to +0.4 eV for Fe and +0.2 to +0.9 eV for Co (at most 0.3%), and no other element was tested. A distance between such a line and another element's has that error too, and shifts between like compounds should be surer. On the molecules by which we chose the PAW files, r²SCAN's shifts differed on average from those of all-electron PySCF, whose whole core relaxes, by 0.05 eV for Zr (2%; 4 molecules; 0.05 eV in the final-state part alone), 0.04 eV for N (1%; 8 molecules; 0.02 eV in the final-state part alone), 0.05 eV for C (1%; 10 molecules; 0.03 eV in the final-state part alone), 0.29 eV for Mg (12%; 4 molecules; 0.07 eV in the final-state part alone) and 0.03 eV for O (2%; 8 molecules; 0.05 eV in the final-state part alone). In tests on a few insulators and semiconductors, a line moved by 0.03 eV on average and 0.16 at most with the holes twice as far apart, at the same coverage (21 holes, in PBEsol); by 0.03 eV on average and 0.10 at most with a thicker slab (9 holes, in PBEsol); by 0.01 eV on average and 0.08 at most with a finer k-mesh (15 holes, in PBEsol); by 0.03 eV on average and 0.13 at most with a cutoff of 600 eV and exact projectors (9 holes, in r²SCAN). Between our thin slabs of one compound, the distance of the substrate's own lines from each other varies by up to about 0.4 eV (0.7 in SrTiO₃). No shift of a surface species from a free molecule was checked against measurements, and such a one also has the error of the face's vacuum level. The lines are for this coverage, and include the field of the species in the other cells. In three PBEsol tests outside metals, a quarter of the coverage moved a line by 0.14 to 0.37 eV, or 14 to 27% of the species' change to the vacuum level. A line also depends on its structure: bonds 0.02 Å shorter moved one molecule's Hf 4f by 0.22 eV.", "substrate": {"about": "Its own lines are of a hole on one atom near the clean slab's middle, which is only 2 Å under its outermost atoms, moved by their initial-state shifts to the mean of that element's atoms there.", "binding_energy_eV": {"Mg 2p3/2": {"r²SCAN": 53.14, "HSE06": 53.14, "PBEsol": 53.01}, "O 1s": {"r²SCAN": 533.87, "HSE06": 533.69, "PBEsol": 534.04}}, "electronic_permittivity_in_the_slab's_middle_in_r²SCAN": 3.1, "change_of_the_vacuum_level_from_the_clean_face's_in_r²SCAN_eV": 0.01}, "lines": [{"line": "Zr 3d5/2", "atom": "Zr1", "which_is": "Zr in ZrCp(NMe2)3, bonded to 3 N and 5 C, and to O of the surface", "atoms_like_it_with_itself": 1, "bond_lengths_ang": {"N": [2.14, 2.21, 2.21], "C": [2.63, 2.63, 2.69, 2.69, 2.75], "surface O": [2.27]}, "height_over_the_clean_face's_outermost_heavy_atom_ang": 2.8, "binding_energy_eV": {"r²SCAN": 185.6, "HSE06": 185.58, "PBEsol": 185.3}, "shifts": [{"from": "free ZrCp(NMe2)3's Zr bonded to 3 N and 5 C", "eV": {"r²SCAN": 0.14, "HSE06": 0.18, "PBEsol": 0.11}, "initial-state_part_in_r²SCAN_eV": 1.07, "final-state_part_in_r²SCAN_eV": -0.93}], "in_r²SCAN": {"bader_charge_without_and_with_the_hole_e": [2.34, 2.17], "species'_gain_of_bader_electrons_with_the_hole": 0.22, "correction_for_the_hole's_images_already_included_eV": 2.34}}, {"line": "N 1s", "atom": "N2", "which_is": "N in ZrCp(NMe2)3, bonded to 2 C and Zr, and to Mg of the surface", "atoms_like_it_with_itself": 3, "bond_lengths_ang": {"C": [1.46, 1.46], "Zr": [2.21], "surface Mg": [2.36]}, "height_over_the_clean_face's_outermost_heavy_atom_ang": 2.5, "binding_energy_eV": {"r²SCAN": 402.33, "HSE06": 402.34, "PBEsol": 402.5}, "shifts": [{"from": "free ZrCp(NMe2)3's N bonded to 2 C and Zr (the mean of 3 such atoms, at 402.79 eV in r²SCAN, which lie from 402.59 to 402.92)", "eV": {"r²SCAN": -0.46, "HSE06": -0.47, "PBEsol": -0.49}, "initial-state_part_in_r²SCAN_eV": 0.29, "final-state_part_in_r²SCAN_eV": -0.75}], "in_r²SCAN": {"bader_charge_without_and_with_the_hole_e": [-1.32, -1.23], "species'_gain_of_bader_electrons_with_the_hole": 0.13, "range_of_the_like_atoms'_initial-state_shifts_from_this_one_eV": [-0.01, 0.23], "correction_for_the_hole's_images_already_included_eV": 2.3}}, {"line": "C 1s", "atom": "C3", "which_is": "C in ZrCp(NMe2)3, bonded to 3 H and N", "atoms_like_it_with_itself": 6, "bond_lengths_ang": {"H": [1.09, 1.1, 1.1], "N": [1.46]}, "height_over_the_clean_face's_outermost_heavy_atom_ang": 2.7, "binding_energy_eV": {"r²SCAN": 290.01, "HSE06": 290.03, "PBEsol": 289.95}, "shifts": [{"from": "free ZrCp(NMe2)3's C bonded to 3 H and N", "eV": {"r²SCAN": -0.8, "HSE06": -0.78, "PBEsol": -0.85}, "initial-state_part_in_r²SCAN_eV": 0.26, "final-state_part_in_r²SCAN_eV": -1.06}], "in_r²SCAN": {"bader_charge_without_and_with_the_hole_e": [0.31, -0.78], "species'_gain_of_bader_electrons_with_the_hole": 0.14, "range_of_the_like_atoms'_initial-state_shifts_from_this_one_eV": [-0.17, 0.04], "correction_for_the_hole's_images_already_included_eV": 2.27}}, {"line": "C 1s", "atom": "C4", "which_is": "C in ZrCp(NMe2)3, bonded to H, 2 C and Zr", "atoms_like_it_with_itself": 5, "bond_lengths_ang": {"H": [1.08], "C": [1.4, 1.4], "Zr": [2.75]}, "height_over_the_clean_face's_outermost_heavy_atom_ang": 5.2, "binding_energy_eV": {"r²SCAN": 288.97, "HSE06": 289.06, "PBEsol": 289.03}, "shifts": [{"from": "free ZrCp(NMe2)3's C bonded to H, 2 C and Zr", "eV": {"r²SCAN": -0.86, "HSE06": -0.88, "PBEsol": -0.86}, "initial-state_part_in_r²SCAN_eV": -0.09, "final-state_part_in_r²SCAN_eV": -0.77}], "in_r²SCAN": {"bader_charge_without_and_with_the_hole_e": [-0.1, -1.23], "species'_gain_of_bader_electrons_with_the_hole": 0.15, "range_of_the_like_atoms'_initial-state_shifts_from_this_one_eV": [-0.11, 0.01], "correction_for_the_hole's_images_already_included_eV": 2.48}}, {"line": "Mg 2p3/2", "atom": "Mg5", "which_is": "surface Mg bonded to 5 O, and to N of the species", "atoms_like_it_with_itself": 3, "bond_lengths_ang": {"O": [2.09, 2.11, 2.13, 2.17, 2.3], "species N": [2.35]}, "height_over_the_clean_face's_outermost_heavy_atom_ang": 0.2, "binding_energy_eV": {"r²SCAN": 53.61, "HSE06": 53.67, "PBEsol": 53.45}, "shifts": [{"from": "the substrate's own line", "eV": {"r²SCAN": 0.47, "HSE06": 0.52, "PBEsol": 0.44}, "initial-state_part_in_r²SCAN_eV": 0.44, "final-state_part_in_r²SCAN_eV": 0.03}], "in_r²SCAN": {"bader_charge_without_and_with_the_hole_e": [1.68, 2.25], "range_of_the_like_atoms'_initial-state_shifts_from_this_one_eV": [-0.11, 0.03], "correction_for_the_hole's_images_already_included_eV": 2.11}}, {"line": "O 1s", "atom": "O6", "which_is": "surface O bonded to 4 Mg, and to Zr of the species", "atoms_like_it_with_itself": 1, "bond_lengths_ang": {"Mg": [2.17, 2.18, 2.23, 2.26], "species Zr": [2.27]}, "height_over_the_clean_face's_outermost_heavy_atom_ang": 0.6, "binding_energy_eV": {"r²SCAN": 533.94, "HSE06": 533.82, "PBEsol": 534.08}, "shifts": [{"from": "the substrate's own line", "eV": {"r²SCAN": 0.07, "HSE06": 0.12, "PBEsol": 0.04}, "initial-state_part_in_r²SCAN_eV": 0.78, "final-state_part_in_r²SCAN_eV": -0.71}], "in_r²SCAN": {"bader_charge_without_and_with_the_hole_e": [-1.58, -0.94], "correction_for_the_hole's_images_already_included_eV": 2.16}}, {"line": "Mg 2p3/2", "atom": "Mg7", "which_is": "surface Mg bonded to 5 O", "atoms_like_it_with_itself": 1, "bond_lengths_ang": {"O": [2.05, 2.06, 2.06, 2.06, 2.08]}, "height_over_the_clean_face's_outermost_heavy_atom_ang": -2.2, "binding_energy_eV": {"r²SCAN": 53.43, "HSE06": 53.45, "PBEsol": 53.27}, "shifts": [{"from": "the substrate's own line", "eV": {"r²SCAN": 0.28, "HSE06": 0.3, "PBEsol": 0.26}, "initial-state_part_in_r²SCAN_eV": 0.35, "final-state_part_in_r²SCAN_eV": -0.07}], "in_r²SCAN": {"bader_charge_without_and_with_the_hole_e": [1.66, 2.25], "correction_for_the_hole's_images_already_included_eV": 1.99}}], "agreement_of_the_functionals": {"shifts_whose_sign_they_agree_on": 6, "shifts_whose_sign_they_disagree_on": 0, "other_shifts_within_0.1_eV_of_zero_in_one_or_more": 1, "their_mean_span": "0.06 eV, or 13% of the shifts' mean size"}, "clean_face's_top_atoms'_binding_energies_in_r²SCAN_eV": ["O bonded to 5 Mg, 0.0 Å deep: 533.71", "Mg bonded to 5 O, 0.0 Å deep: 53.87"], "structure": {"about": "In Å, with z along the outward normal. The atoms with lines are numbered, and the rest of the species and the slab's nearest atoms follow.", "cell_ang": [[11.866, 0.0, 0.0], [0.0, 11.866, 0.0], [0.0, 0.0, 20.0]], "atoms": ["Zr1 0.00 0.00 0.00", "N2 0.74 -2.06 -0.29", "C3 1.23 2.86 -0.16", "C4 0.98 0.99 2.37", "Mg5 -1.86 1.15 -2.61", "O6 -0.32 -0.33 -2.22", "Mg7 -0.32 -0.34 -5.02", "C 1.23 -0.39 2.35", "C -0.01 -1.06 2.41", "C -1.03 -0.09 2.42", "C -0.41 1.19 2.38", "H 2.21 -0.85 2.36", "H -0.16 -2.12 2.49", "H -2.09 -0.28 2.51", "H -0.91 2.14 2.41", "H 1.72 1.76 2.38", "C -0.30 -3.06 -0.05", "C 1.97 -2.57 0.30", "H -0.10 -4.00 -0.58", "H -0.40 -3.31 1.01", "H -1.28 -2.72 -0.40", "H 2.30 -3.47 -0.24", "H 1.86 -2.83 1.36", "H 2.78 -1.84 0.21", "N 1.49 1.46 -0.47", "C 2.87 1.15 -0.13", "H 1.98 3.50 -0.66", "H 0.24 3.16 -0.50", "H 1.32 3.09 0.92", "H 3.12 0.13 -0.42", "H 3.55 1.84 -0.67", "H 3.09 1.28 0.93", "C -3.11 -0.14 -0.02", "N -2.04 0.81 -0.30", "C -2.45 2.09 0.26", "H -4.04 0.13 -0.55", "H -3.36 -0.18 1.05", "H -2.86 -1.15 -0.34", "H -3.30 2.49 -0.30", "H -2.75 2.02 1.31", "H -1.65 2.83 0.19", "O -0.33 -0.35 -7.07", "O -1.79 1.11 -4.91", "O 1.13 -1.80 -4.91", "O 1.13 1.11 -4.90", "O -1.79 -1.81 -4.93", "O -3.32 2.63 -2.83", "O -3.30 -0.37 -2.89", "O -0.34 2.63 -2.82", "Mg 1.16 -1.88 -2.61", "Mg 1.22 1.20 -2.72", "Mg -1.84 -1.86 -2.86", "Mg 4.13 1.14 -2.89", "O -0.35 -3.32 -2.90", "Mg 1.16 4.11 -2.89", "O 2.65 -0.36 -2.82", "O 2.67 2.65 -2.90", "O 2.64 -3.34 -2.82", "Mg -4.79 1.13 -2.90", "Mg 1.15 -4.80 -2.90", "Mg 1.15 1.14 -7.03", "Mg -1.81 1.14 -7.03", "Mg 1.15 -1.83 -7.03", "Mg -1.81 -1.83 -7.03", "Mg -0.34 2.60 -4.91"]}, "run_times": ["the ground state of a slab in VASP, in PBEsol and then r²SCAN and then HSE06, with its answer to a field (134 atoms): 1,001 s on 16 vCPUs (AMD EPYC).", "a core hole of a slab in VASP, in PBEsol and then r²SCAN and then HSE06, 7 runs (134 atoms): 510 to 801 s each on 16 vCPUs (AMD EPYC)."]}